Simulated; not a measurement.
{"formula": "ZnSnO3", "space_group": "R-3c", "property": "lattice thermal conductivity", "of": {"temperature_K": 300}, "method": {"name": "harmonic phonons by finite displacements in r²SCAN", "program": "Our DFT code for the forces and phonopy 4.13 for the interpolation, with our own scripts for the force constants and sums", "known_error": "In our tests of r²SCAN, 11 of 136 crystals with a measured structure had an imaginary mode, and in 7 crystals whose lowest mode was at 20i to 73i cm⁻¹, VASP's lay within 9 cm⁻¹ of it."}, "notes": ["The values leave out spin–orbit coupling.", "The remaining notes are on the crystal's structure and ground state.", "The gap of an oxide of Zn, Cd, In or tetravalent Sn in r²SCAN is often half the real one."], "caution": "Some of these results are doubtful; see the notes after them.", "structure": {"cell": {"a": 5.306, "c": 14.04}, "sites": [["Zn", "6a", 0, 0, 0.25], ["Sn", "6b", 0, 0, 0], ["O", "18e", 0.3611, 0, 0.25]], "relaxed_in": "r²SCAN", "starting_structure": "a calculated one from the Open Quantum Materials Database"}, "values": {"conductivity_W_per_m_K": null}, "ground_state": {"method": "r²SCAN", "program": "our DFT code", "energy_above_hull_meV_per_atom": 50, "magnetic_order": "none"}, "notes_on_the_results": {"notes": ["No conductivity was calculated, since the Boltzmann equation needs every phonon to be real.", "There are imaginary modes at 3 of the 4 wavevectors that were calculated. The lowest calculated mode is 78i cm⁻¹ at Γ. It has 60% of its kinetic energy on Zn and 35% on O, and moves the atoms mostly along c. Zn moves furthest. So the crystal would distort at 0 K, unless zero-point motion prevents it. Heat can make such a structure stable, which harmonic phonons can't show.", "The remaining notes are on the crystal's structure and ground state.", "Another structure of this formula, one from the Materials Project in space group R3c, lies 18 meV per atom below the crystal."]}, "run_times": {"this_property": ["Our DFT code, r²SCAN single point, 9 runs (10 atoms, 6×6×6 k-mesh): 10 to 24 s each on 4 vCPUs (AMD EPYC), summing to 3.2 min.", "Our DFT code, r²SCAN single point, 21 runs (20 atoms, 108 k-points): 10 to 16 s each on 16 vCPUs (AMD EPYC), summing to 4.3 min.", "Our DFT code, r²SCAN DFPT permittivity and Born charges with their ground state (10 atoms, 5×5×5 k-mesh, further k-points of its own for the field's response): 21 s on 16 vCPUs (AMD EPYC).", "phonopy, phonon spectrum and thermal properties from given force constants (10 atoms): 3 s on 4 vCPUs (Intel Xeon).", "phonopy, phonon density of states from given force constants (10 atoms): 2 s on 4 vCPUs (Intel Xeon).", "Together these used 87 vCPU-minutes."]}}